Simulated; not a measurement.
{"formula": "LiBr", "space_group": "P6_3mc", "property": "band gap under pressure", "method": {"name": "r²SCAN, from cells of slightly less and more volume with the shape and atoms relaxed, at 0 K", "program": "dft", "known_error": "In our tests of r²SCAN on nine mostly stiff crystals without moments, the gap's dE/d ln V was on average 1.0 eV from the measured one and its dE/dP 7 meV per GPa, though a soft crystal's error per GPa can be many times that."}, "notes": ["The remaining notes are on the crystal's structure and ground state.", "The gap of a halide in r²SCAN is typically 25 to 35% too narrow, by our tests."], "values": {"gap_slope_with_pressure_meV_per_GPa": 139, "gap_slope_with_log_volume_eV": -2.93, "least_direct_gap_slope_with_log_volume_eV": -2.93, "hydrostatic_bulk_modulus_GPa": 21.0}, "measured": ["Measured on LiBr (Fm-3m): bulk modulus 26.3 GPa (4.2 K).", "Measured on LiBr (Fm-3m): bulk modulus 24.3 GPa (piston volume).", "Measured on LiBr (Fm-3m): bulk modulus 23.8 GPa."], "structure": {"cell": {"a": 4.157, "c": 6.688}, "sites": [["Li", "2b", "1/3", "2/3", 0], ["Br", "2b", "1/3", "2/3", 0.3794]], "relaxed_in": "r²SCAN", "starting_structure": "a calculated one from the Materials Cloud three-dimensional crystals database, as copied in the data set Massive Atomic Diversity"}, "ground_state": {"method": "r²SCAN", "program": "dft", "energy_above_hull_meV_per_atom": 0, "band_gap_eV": 5.64, "magnetic_order": "none"}, "notes_on_the_results": {"notes": ["With 2% less and more volume (steps of 0.02 in ln V), and the shape and atoms relaxed, the pressure changes by +0.44 and −0.40 GPa, which is a bulk modulus of 21.0 GPa. Each 1% of volume changes a by 0.34% and c by 0.31%.", "The r²SCAN gap changes by +59 meV when squeezed and by −58 meV when stretched, so dE/d ln V is −2.93 eV and dE/dP is 139.1 meV per GPa.", "The gap stays direct, so the least direct gap has nearly the same slope."]}, "run_times": {"this_property": ["r²SCAN relaxation in a fixed cell, 5 runs (4 atoms, 486 k-points): from 7 s (1 step) to 10 s (2 steps) on 4 vCPUs (AMD EPYC), summing to 46 s.", "r²SCAN single point with band energies, 3 runs (4 atoms, 144 k-points, bands at 48 k-points): 5 to 6 s each on 4 vCPUs (AMD EPYC), summing to 17 s.", "Together these used 4.2 vCPU-minutes."]}}